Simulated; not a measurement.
{"formula": "Co3SnO8", "space_group": "P6_3mc", "property": "band gap", "method": {"name": "HSE06, without phonons or spin–orbit coupling, but for the values that name the coupling", "program": "dft", "known_error": "In our tests on 44 magnetic insulators of 3d metals, HSE06 missed the measured gap, mostly an edge of absorption, by 0.7 eV on average, and was usually too wide."}, "notes": ["The least direct gap is taken within one spin.", "Excitations within a partly filled d shell can absorb light far below this gap.", "That is with the moments along c, and is only an estimate, since a magnet's band edges may be other states in the two methods.", "The remaining notes are on the crystal's structure and ground state.", "r²SCAN+U can choose the wrong magnetic order, or give one to a crystal that really has none."], "caution": "The crystal's structure or ground state is in some doubt; see the notes after the results.", "values": {"band_gap_eV": 2.54, "gap_type": "between opposite spins", "valence_top_at": "K", "conduction_bottom_at": "H", "least_direct_gap_eV": 2.57, "least_direct_gap_at": "K", "band_gap_with_spin_orbit_eV": 2.52, "sizes_of_the_largest_moments_within_atomic_spheres_μB": {"Co": 0.96, "O": 0.15}}, "structure": {"cell": {"a": 5.61, "c": 9.236}, "sites": [["Co", "6c", 0.1675, 0.8325, 0], ["Sn", "2b", "1/3", "2/3", 0.2785], ["O", "2a", 0, 0, 0.105], ["O", "2b", "1/3", "2/3", 0.8937], ["O", "6c", 0.1571, 0.8429, 0.3959], ["O", "6c", 0.4838, 0.5162, 0.1129]], "relaxed_in": "r²SCAN+U (U = 2.3 eV on Co)", "starting_structure": "a calculated one from the Alexandria database"}, "ground_state": {"method": "r²SCAN+U", "program": "dft", "energy_above_hull_meV_per_atom": 187, "band_gap_eV": 1.46, "band_gap_with_spin_orbit_eV": 1.45, "magnetic_order": "ferromagnetic", "kind_of_order_is_decided_in_this_method": false}, "notes_on_the_results": {"notes": ["The valence top is in the majority spin, and the conduction bottom in the other.", "The gap with spin–orbit coupling is HSE06's, less the 0.02 eV that the coupling takes from the gap in r²SCAN+U on this structure.", "The remaining notes are on the crystal's structure and ground state.", "The magnetic order is undecided, since the lowest states are too close to rank with confidence."]}, "run_times": {"this_property": ["HSE06 single point with band energies, 2 runs (24 atoms, 48 k-points, spin-polarised): 1.8 min (bands at 1 k-point) and 2.6 min (bands at 4 k-points) on 16 vCPUs (AMD EPYC)."]}}